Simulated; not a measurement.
{"formula": "C28H26Cl6N4Pt", "space_group": "P-1", "property": "Bader charges", "method": {"name": "r²SCAN+rVV10, with Bader's analysis of the density", "program": "our DFT code", "known_error": "In our tests on over 100 crystals, our DFT code's and VASP's mean charges of an element differed by 0.01 e in the median, and by about 0.3 e at most, in perchlorates, where our DFT code's match a calculation with all the electrons."}, "notes": ["Sites are numbered by element in the order of the structure's list, and are given only where an element's atoms differ by 0.05 e or more.", "A Bader charge is not an oxidation state: in a salt it's usually smaller, and in an alloy it also counts how the atoms share the space.", "Our own script averages the atoms' charges, and gives any maximum of the density on a bond between two like atoms of a non-metal or metalloid to those atoms.", "The values leave out spin–orbit coupling.", "The remaining notes are on the crystal's structure and ground state.", "In a crystal of molecules, the gap in r²SCAN+rVV10 was typically 35 to 45% narrower than by G₀W₀ in our tests."], "values": {"mean_charges_e": {"N": -1.33, "H": 0.12, "Pt": 1.09, "C": 0.14, "Cl": -0.46}, "charges_of_unlike_sites_e": {"N1": -1.3, "N2": -1.35, "H1": 0.12, "H2": 0.1, "H3": 0.09, "H4": 0.1, "H5": 0.04, "H6": 0.06, "H7": 0.14, "H8": 0.5, "H9": 0.09, "H10": 0.05, "H11": 0.08, "H12": 0.08, "H13": 0.05, "C1": -0.04, "C2": -0.03, "C3": -0.05, "C4": -0.01, "C5": -0.03, "C6": 0.61, "C7": 0.57, "C8": -0.04, "C9": 0.02, "C10": 0.44, "C11": 0.0, "C12": 0.02, "C13": 0.52, "C14": -0.01}, "mean_basin_volumes_Å3": {"N": 14.4, "H": 6.1, "Pt": 14.2, "C": 10.0, "Cl": 29.5}}, "structure": {"cell": {"a": 8.898, "b": 9.166, "c": 9.976, "alpha": 78.15, "beta": 65.03, "gamma": 77.08}, "sites": [["N", "2i", 0.2754, 0.3144, 0.4373], ["N", "2i", 0.3406, 0.3578, 0.667], ["H", "2i", 0.0926, 0.6508, 0.2135], ["H", "2i", 0.1017, 0.8253, 0.3744], ["H", "2i", 0.1465, 0.3876, 0.1556], ["H", "2i", 0.1807, 0.8606, 0.5764], ["H", "2i", 0.2666, 0.0546, 0.3909], ["H", "2i", 0.1992, 0.1154, 0.2396], ["H", "2i", 0.3082, 0.7479, 0.7636], ["H", "2i", 0.3382, 0.2549, 0.6437], ["H", "2i", 0.3888, 0.1308, 0.8526], ["H", "2i", 0.4099, 0.1109, 0.211], ["H", "2i", 0.4122, 0.5183, 0.8995], ["H", "2i", 0.4179, 0.8032, 0.2038], ["H", "2i", 0.4177, 0.2362, 0.9675], ["Pt", "1a", 0, 0, 0], ["C", "2i", 0.144, 0.5573, 0.2759], ["C", "2i", 0.1556, 0.7304, 0.4338], ["C", "2i", 0.1752, 0.4123, 0.2433], ["C", "2i", 0.1806, 0.5842, 0.3924], ["C", "2i", 0.1996, 0.7503, 0.5434], ["C", "2i", 0.2418, 0.2917, 0.3266], ["C", "2i", 0.2457, 0.4564, 0.4692], ["C", "2i", 0.2794, 0.134, 0.2905], ["C", "2i", 0.2676, 0.6246, 0.6222], ["C", "2i", 0.2848, 0.4795, 0.5873], ["C", "2i", 0.3171, 0.6372, 0.7359], ["C", "2i", 0.3753, 0.5098, 0.8112], ["C", "2i", 0.385, 0.3664, 0.7772], ["C", "2i", 0.4459, 0.2242, 0.8527], ["Cl", "2i", 0.0319, 0.2356, 0.0303], ["Cl", "2i", 0.1461, 0.0581, 0.7434], ["Cl", "2i", 0.2527, 0.8895, 0.0217]], "relaxed_in": "r²SCAN+rVV10", "starting_structure": "a measured one from the Crystallography Open Database"}, "ground_state": {"method": "r²SCAN+rVV10", "program": "our DFT code", "energy_above_hull_meV_per_atom": 183, "magnetic_order": "none"}, "notes_on_the_results": {"notes": ["The basins leave out 4% of the cell, where the density is under 0.001 electrons per bohr³."]}, "run_times": {"this_property": ["Our DFT code, r²SCAN+rVV10 single point with Bader charges (65 atoms, 64 k-points): 44 s on 16 vCPUs (AMD EPYC)."]}}